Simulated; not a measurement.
{"material": "amorphous SiO₂/largely crystalline HfO₂ with an oxide layer of 75% Ti and 25% Ce", "family": "dipole layers between amorphous silica and largely crystalline hafnia", "design": {"dopant": "Ti", "codopant": "Ce", "share": 25}, "added_cations_1e14_per_cm2": {"Ce": 1.81, "Ti": 5.44}, "method": "Learned potentials made this structure. NEP89 quenched the two films, and PET-MAD relaxed them, and then, with every mass set to 25 u, melted the middle of the stack at 5000 K, held it at 3200 K for 4.5 ps, cooled it to 1400 K in 9 ps and then to 100 K, and relaxed it. r²SCAN at 500 eV (PAW, Γ point, dipole correction) then relaxed it for up to 12 steps, towards 0.12 eV/Å. Atoms tagged 0 stayed where the potentials put them, and those tagged 2 moved as one body. The undoped stacks' and crystalline oxides' values were calculated beforehand in the DFT code, with the same PAW files. A threshold shift is the vacuum step of a blank, which is the same stack with a layer of HfO₂, less this stack's.", "check_against_measurements": "This method missed its check: for six elements, differences between mean shifts were 0.32 V off, where 0.25 was allowed and predicting no change gives 0.44. That supports a large change's direction, and not its size. The other quantities are unchecked. No measured shift was compared for Ce. Measured with Ti alone, in other stacks: about +0.25 V for 1 nm of its oxide (Maeng et al., Applied Physics Letters 96, 082905, 2010).", "limits": "There is no silicon channel, gate metal or fixed charge, and the layer was put at the interface by hand. The potentials have no explicit long-range electrostatics. PET-MAD's energies favour large dipoles more than r²SCAN's do, so it probably exaggerates differences between layers. The slab's free faces can set its gap. The melt's height is fixed by an assumed volume for each oxide, which the added thickness mostly repeats.", "note": "This is one small glass. Its step scatters from glass to glass by 0.6 to 1.2 V, depending on the layer, so only the mean of many is a prediction. A state's shares are as the DFT code divides it among the atoms, and another division would give other shares.", "zero_of_the_shifts": "The blank only adds HfO₂ to HfO₂, which should shift nothing, yet its vacuum step lies 0.26 ± 0.05 V from that of the stack with no layer, for an unknown cause. So the zero of these shifts is unsure by about that much, and those from the blank were mostly more negative than the measured ones.", "threshold_shift_of_all_cells_V": {"mean": -0.278, "standard_error": 0.061, "cells": 122, "mean_from_the_stack_with_no_layer": -0.015}, "r2SCAN": {"vacuum_step_hafnia_less_silica_eV": -1.129, "slab_gap_eV": 1.048, "highest_filled_state_shares": {"O": 0.95, "Si": 0.0, "Hf": 0.05, "Ce": 0.0, "Ti": 0.0}, "lowest_empty_state_shares": {"O": 0.04, "Si": 0.0, "Hf": 0.0, "Ce": 0.95, "Ti": 0.0}, "threshold_shift_V": -0.798, "largest_force_left_eV_per_angstrom": 0.111, "dopants": {"Ce": {"effective_coordination_number": 4.38, "oxygen_bond_angstrom": 2.156, "share_of_its_oxygens_on_Si": 0.7, "share_of_its_oxygens_on_Hf": 0.2}, "Ti": {"effective_coordination_number": 4.49, "oxygen_bond_angstrom": 1.862, "share_of_its_oxygens_on_Si": 0.29, "share_of_its_oxygens_on_Hf": 0.58}}, "Si_O_Si_bridges": 41, "oxygens_on_one_Si": 14, "O_O_bonds": 0}, "structure_from_the_learned_potentials": {"cell_angstrom": [10.5, 10.5, 29.0], "elements": "O O O O Si O O Si Si Si O O Si O O O O Si Si O O O O O Si Si O Si O O O O O Si Si Si O Si Si Si Si O O O O O O Si O O O O O O O O O O Si Si Si O O Si O O Si O O O Si O O O O O Hf O O Hf O O O O Hf O O O O O O O Hf O Hf O Hf O O Hf O O Hf Hf Hf Hf O Hf Hf O O Hf O O Hf O O O O O O Hf Hf O Hf O O O O O Hf Hf Hf O O Hf O Hf O O Hf O O O Ce O O O O O O Ti O O Ti O Ti Ti O Ce O O O O O Ti O Ti", "tags": "101101000001100010010001011001010111111110001101100101011110111010010001211112222122122111112211122211121112211212122121211121121212222212211222111111111111111111111111", "positions_angstrom": [[0.974, 5.423, 10.525], [8.428, 9.501, 7.388], [1.24, 2.8, 9.556], [1.025, 5.083, 14.293], [6.46, 1.243, 5.911], [7.533, 5.91, 11.52], [7.334, 5.438, 5.628], [0.918, 10.482, 6.426], [5.293, 10.36, 8.156], [8.407, 6.592, 6.087], [3.147, 2.494, 5.994], [9.228, 4.627, 13.208], [8.252, 7.168, 10.711], [2.041, 4.934, 5.965], [6.105, 4.55, 7.878], [6.341, 0.931, 7.504], [5.213, 0.028, 9.743], [0.314, 2.493, 8.238], [7.405, 8.448, 8.083], [2.882, 8.776, 9.797], [0.814, 1.424, 7.148], [8.409, 8.034, 5.256], [5.873, 8.886, 7.695], [5.131, 5.196, 10.11], [0.693, 5.272, 6.832], [2.978, 8.265, 11.35], [4.977, 1.522, 11.873], [3.574, 0.929, 6.04], [9.287, 2.164, 8.631], [5.017, 2.638, 9.487], [3.861, 0.274, 7.515], [3.978, 9.157, 12.334], [2.281, 0.068, 5.527], [1.41, 9.287, 9.209], [5.696, 4.066, 13.813], [10.143, 4.258, 14.507], [8.045, 8.039, 16.981], [0.35, 6.501, 9.472], [8.665, 2.133, 10.19], [8.081, 4.469, 12.077], [4.545, 8.462, 13.785], [7.872, 6.982, 7.579], [10.147, 10.115, 5.477], [5.003, 0.852, 5.241], [1.566, 8.218, 12.123], [0.475, 8.078, 9.728], [0.218, 3.897, 7.497], [5.613, 1.461, 10.404], [3.094, 4.108, 10.985], [9.927, 5.966, 6.061], [1.153, 6.205, 8.06], [3.559, 6.754, 11.424], [7.592, 0.254, 5.251], [3.379, 7.538, 14.388], [3.555, 4.084, 8.005], [7.206, 1.51, 10.278], [6.88, 3.629, 12.781], [8.636, 3.643, 10.786], [1.526, 3.93, 10.748], [6.264, 4.364, 6.246], [4.15, 5.269, 11.397], [1.203, 0.204, 9.931], [9.275, 6.328, 9.75], [4.898, 4.13, 8.919], [9.534, 1.205, 11.211], [6.743, 2.852, 5.797], [3.355, 4.049, 6.379], [0.994, 3.04, 11.966], [0.94, 9.397, 7.629], [4.732, 4.597, 5.691], [8.635, 9.6, 5.778], [7.462, 8.209, 9.709], [4.571, 9.529, 21.943], [2.733, 1.718, 15.47], [10.249, 6.215, 18.247], [5.957, 4.137, 19.735], [9.62, 4.292, 17.98], [7.34, 0.783, 23.703], [2.042, 9.527, 21.737], [0.8, 2.53, 23.325], [7.34, 7.785, 23.715], [3.295, 4.138, 20.072], [7.34, 4.278, 23.709], [4.896, 4.283, 23.752], [7.043, 6.36, 16.153], [4.896, 7.777, 23.754], [4.575, 2.532, 21.938], [7.925, 7.804, 19.985], [8.487, 0.803, 20.103], [8.518, 4.329, 20.067], [5.378, 6.437, 18.873], [4.783, 9.824, 14.675], [6.045, 2.53, 23.332], [9.818, 9.529, 21.946], [6.506, 9.557, 16.396], [0.494, 2.617, 17.479], [7.186, 2.553, 19.695], [4.898, 0.782, 23.754], [7.291, 6.038, 21.754], [6.043, 9.529, 23.335], [9.518, 4.624, 15.969], [3.223, 7.827, 20.054], [9.66, 0.876, 18.166], [0.795, 6.03, 23.328], [1.918, 2.562, 19.546], [1.494, 9.364, 19.635], [3.235, 0.812, 20.163], [3.457, 7.78, 22.223], [6.039, 6.031, 23.335], [7.778, 10.458, 17.749], [10.094, 9.426, 18.634], [8.704, 7.781, 22.236], [3.316, 2.143, 18.062], [7.29, 9.531, 21.75], [7.188, 5.928, 19.646], [4.574, 6.032, 21.935], [10.152, 4.284, 23.756], [8.429, 2.58, 18.107], [2.093, 7.783, 23.701], [5.914, 0.973, 19.686], [9.82, 6.033, 21.942], [1.468, 6.254, 19.546], [7.218, 9.691, 19.579], [0.569, 7.773, 20.4], [3.46, 4.281, 22.22], [1.65, 7.883, 18.064], [7.54, 9.589, 14.7], [2.046, 2.532, 21.737], [5.51, 9.251, 18.546], [2.093, 4.277, 23.694], [3.89, 7.814, 18.122], [3.462, 0.78, 22.22], [8.708, 4.282, 22.235], [10.153, 0.781, 23.754], [9.822, 2.534, 21.942], [0.798, 9.527, 23.327], [0.735, 4.233, 19.429], [8.71, 0.781, 22.232], [2.093, 0.778, 23.691], [6.221, 4.996, 14.991], [10.075, 7.963, 17.288], [2.044, 6.036, 21.741], [10.151, 7.778, 23.759], [7.295, 2.536, 21.748], [1.298, 7.152, 13.949], [10.476, 0.352, 16.357], [7.745, 5.375, 17.776], [3.108, 9.769, 18.124], [10.459, 2.65, 14.593], [1.751, 0.574, 12.797], [4.653, 4.872, 12.86], [4.315, 0.533, 18.679], [8.225, 6.883, 14.609], [5.497, 7.722, 16.425], [4.439, 4.756, 18.715], [8.718, 8.102, 11.971], [4.329, 2.383, 16.374], [0.888, 1.776, 15.851], [5.284, 0.921, 16.878], [3.74, 0.94, 13.45], [3.06, 5.877, 18.117], [4.958, 2.762, 14.53], [5.934, 7.762, 13.368], [0.298, 8.061, 15.472], [0.727, 0.923, 19.533], [0.821, 1.257, 11.41], [4.894, 3.928, 17.15], [7.71, 8.187, 13.552]]}, "structure_after_r2SCAN": {"cell_angstrom": [10.5, 10.5, 29.0], "elements": "O O O O Si O O Si Si Si O O Si O O O O Si Si O O O O O Si Si O Si O O O O O Si Si Si O Si Si Si Si O O O O O O Si O O O O O O O O O O Si Si Si O O Si O O Si O O O Si O O O O O Hf O O Hf O O O O Hf O O O O O O O Hf O Hf O Hf O O Hf O O Hf Hf Hf Hf O Hf Hf O O Hf O O Hf O O O O O O Hf Hf O Hf O O O O O Hf Hf Hf O O Hf O Hf O O Hf O O O Ce O O O O O O Ti O O Ti O Ti Ti O Ce O O O O O Ti O Ti", "tags": "101101000001100010010001011001010111111110001101100101011110111010010001211112222122122111112211122211121112211212122121211121121212222212211222111111111111111111111111", "positions_angstrom": [[0.944, 5.46, 10.546], [8.428, 9.501, 7.388], [1.232, 2.822, 9.567], [1.11, 5.172, 14.138], [6.46, 1.243, 5.911], [7.563, 5.991, 11.464], [7.334, 5.438, 5.628], [0.918, 10.482, 6.426], [5.293, 10.36, 8.156], [8.407, 6.592, 6.087], [3.147, 2.494, 5.994], [9.27, 4.729, 13.11], [8.299, 7.228, 10.664], [2.041, 4.934, 5.965], [6.105, 4.55, 7.878], [6.341, 0.931, 7.504], [5.242, 0.045, 9.743], [0.314, 2.493, 8.238], [7.405, 8.448, 8.083], [2.945, 8.883, 9.732], [0.814, 1.424, 7.148], [8.409, 8.034, 5.256], [5.873, 8.886, 7.695], [5.154, 5.235, 10.072], [0.693, 5.272, 6.832], [3.059, 8.383, 11.287], [5.03, 1.58, 11.86], [3.574, 0.929, 6.04], [9.287, 2.164, 8.631], [5.02, 2.645, 9.487], [3.861, 0.274, 7.515], [4.094, 9.253, 12.242], [2.281, 0.068, 5.527], [1.44, 9.33, 9.194], [5.752, 4.206, 13.711], [10.216, 4.379, 14.388], [8.124, 8.212, 16.85], [0.377, 6.538, 9.464], [8.685, 2.177, 10.183], [8.118, 4.549, 11.995], [4.645, 8.564, 13.694], [7.872, 6.982, 7.579], [10.147, 10.115, 5.477], [5.003, 0.852, 5.241], [1.658, 8.404, 12.076], [0.556, 8.099, 9.746], [0.218, 3.897, 7.497], [5.648, 1.478, 10.387], [3.105, 4.196, 10.924], [9.927, 5.966, 6.061], [1.153, 6.205, 8.06], [3.562, 6.843, 11.329], [7.592, 0.254, 5.251], [3.455, 7.668, 14.282], [3.555, 4.084, 8.005], [7.236, 1.541, 10.277], [6.9, 3.715, 12.669], [8.675, 3.708, 10.719], [1.535, 3.98, 10.734], [6.264, 4.364, 6.246], [4.158, 5.362, 11.333], [1.201, 0.252, 9.893], [9.294, 6.395, 9.676], [4.898, 4.13, 8.919], [9.565, 1.283, 11.224], [6.743, 2.852, 5.797], [3.355, 4.049, 6.379], [1.049, 3.09, 11.965], [0.94, 9.397, 7.629], [4.732, 4.597, 5.691], [8.635, 9.6, 5.778], [7.464, 8.258, 9.702], [4.697, 9.744, 21.778], [2.828, 1.872, 15.353], [10.344, 6.414, 18.125], [6.06, 4.342, 19.573], [9.727, 4.484, 17.843], [7.466, 0.998, 23.538], [2.168, 9.742, 21.572], [0.926, 2.744, 23.16], [7.465, 8.0, 23.55], [3.397, 4.367, 19.907], [7.465, 4.493, 23.544], [5.022, 4.498, 23.586], [7.119, 6.523, 16.024], [5.022, 7.992, 23.589], [4.701, 2.746, 21.773], [8.031, 8.006, 19.817], [8.602, 1.015, 19.94], [8.625, 4.536, 19.906], [5.49, 6.636, 18.701], [4.879, 9.934, 14.58], [6.171, 2.745, 23.167], [9.944, 9.744, 21.781], [6.643, 9.718, 16.261], [0.583, 2.788, 17.306], [7.296, 2.767, 19.548], [5.024, 0.997, 23.589], [7.417, 6.253, 21.589], [6.169, 9.744, 23.17], [9.62, 4.801, 15.837], [3.346, 8.037, 19.885], [9.768, 1.078, 18.036], [0.92, 6.245, 23.163], [2.042, 2.758, 19.41], [1.612, 9.57, 19.482], [3.354, 1.012, 19.994], [3.582, 7.994, 22.058], [6.165, 6.245, 23.17], [7.902, 10.647, 17.591], [10.19, 9.626, 18.514], [8.83, 7.996, 22.071], [3.431, 2.346, 17.918], [7.415, 9.746, 21.585], [7.293, 6.137, 19.49], [4.7, 6.246, 21.77], [10.278, 4.498, 23.591], [8.538, 2.778, 17.963], [2.219, 7.998, 23.536], [6.033, 1.183, 19.516], [9.946, 6.248, 21.777], [1.584, 6.45, 19.394], [7.34, 9.892, 19.42], [0.703, 7.976, 20.245], [3.586, 4.496, 22.055], [1.746, 8.086, 17.906], [7.65, 9.748, 14.557], [2.172, 2.747, 21.572], [5.625, 9.456, 18.391], [2.219, 4.492, 23.529], [3.996, 8.013, 17.956], [3.587, 0.995, 22.055], [8.833, 4.497, 22.07], [10.279, 0.996, 23.589], [9.948, 2.748, 21.777], [0.924, 9.742, 23.162], [0.85, 4.41, 19.259], [8.836, 0.996, 22.067], [2.219, 0.992, 23.526], [6.334, 5.149, 14.845], [10.174, 8.161, 17.177], [2.169, 6.251, 21.576], [10.276, 7.993, 23.594], [7.421, 2.75, 21.583], [1.358, 7.262, 13.85], [10.585, 0.486, 16.237], [7.85, 5.556, 17.63], [3.217, 9.968, 17.954], [10.486, 2.766, 14.487], [1.824, 0.657, 12.751], [4.664, 5.003, 12.804], [4.447, 0.714, 18.519], [8.341, 7.041, 14.51], [5.586, 7.896, 16.278], [4.547, 4.963, 18.55], [8.85, 8.163, 11.878], [4.426, 2.578, 16.267], [0.967, 1.918, 15.72], [5.396, 1.116, 16.72], [3.791, 1.032, 13.436], [3.162, 6.083, 17.943], [5.015, 2.908, 14.417], [6.038, 7.87, 13.285], [0.38, 8.213, 15.347], [0.844, 1.132, 19.385], [0.85, 1.322, 11.372], [5.012, 4.141, 16.98], [7.814, 8.323, 13.442]]}, "run_times": ["melt and quench of 2 cells with the learned potential PET-MAD, 64 runs (168 atoms): 2,931 to 5,860 s each on 4 vCPUs (AMD EPYC).", "r²SCAN relaxation, 128 runs (168 atoms): 215 to 11,271 s each on 16 vCPUs (AMD EPYC, Intel Xeon).", "HSE06 single point, 4 runs (168 atoms): 455 to 694 s each on 16 vCPUs (AMD EPYC)."]}